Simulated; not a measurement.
{"fragment": "CHC", "formula": "C2H", "face": "NiSi(010)", "about": "Part of a network of reactions for the thermal atomic layer deposition of NiSi on itself. The slab was cut from the crystal at rev-vdW-DF2's lattice (a = 5.156, b = 3.364, c = 5.600 Å), and is 6.7 Å thick, with its lowest 40% of atoms held and Ni and Si outermost. In rev-vdW-DF2 its surface energy is 16% above that of the lowest face that was tried, (111), at chemical potentials midway between those of the film's equilibria with its two neighbouring solids. In rev-vdW-DF2's tests of this slab with Cl, CO and an adatom, a finer k-mesh than the energies' moved an energy of adsorption by up to 0.01 eV (0.9%), a wider cell (where the site was the same) by 0.05 eV (3.9%), and more held layers by 0.03 eV (2.3%), where the percentages are of those energies' mean size. Large adsorbates in the wide cell also shift the top atoms sideways, by up to 0.5 Å, which those tests don't cover. ", "method": "Plane-wave PAW DFT. rev-vdW-DF2 made the structures and vibrations, from starts that learned potentials proposed, and r²SCAN+rVV10, optB88-vdW and RPBE are single points on those structures. optB88-vdW is close kin to rev-vdW-DF2, so their agreement shows little, and RPBE has no dispersion, so it binds large fragments too weakly. A star marks what is adsorbed. Each fragment is alone in its cell on a clean face, where a film that grows is crowded and rough. Energies are electronic, with no zero-point energy unless they say so. The slab is Ni40Si40, with its lowest 32 atoms held, in a cell of 1.16 nm² by 22.5 Å, with a dipole correction. Its k-mesh is 2×2 shifted for structures and 3×3 shifted for energies, which are extrapolated from a Gaussian smearing of 0.2 eV. Each energy had a search for lower electronic states. rev-vdW-DF2's also tested for a magnet, and the other methods have spin only where it found one. Free molecules and solids were relaxed in rev-vdW-DF2 too, in cells and meshes of their own, and each method has one cutoff for them and the slab. Atoms count as bonded within 1.22 times the sum of their covalent radii plus 0.1 Å, and hollows of different stacking aren't told apart. Wavenumbers are with the slab held still, so by the reduced mass the stretch of a bond to one of its atoms is too low, by up to about half where that atom is much the lighter.", "search": "The learned potential PET-MAD relaxed 40 starts, which were made by docking it at random sites. It then tried 16 changes to the lowest. Another learned potential relaxed 96 more starts. DFT relaxed 6 of the proposed structures.", "known_errors": ["Against 9 binding energies of H, O and small molecules on Ru, Rh and Ir, derived from measurements, the mean absolute error was 0.33 eV (29% of the mean size) in rev-vdW-DF2, 0.49 (43%) in r²SCAN+rVV10, 0.33 (29%) in optB88-vdW and 0.29 (25%) in RPBE. In rev-vdW-DF2, all of them were too strong. RPBE's error is mostly that of NH₃ and two alkanes, which it binds too weakly or not at all. In rev-vdW-DF2, 7 differences between them of over 0.2 eV (0.61 on average) were 25% off, and 100% had the right sign. So rev-vdW-DF2 missed our pass mark (0.2 eV and 25%, with differences under 50% off and 85% right in sign). Trends between faces are barely tested. No measured case had a halogen, a precursor or a large ligand, or was on Mo or a compound.", "A random 75 early fragments were searched again, about three times as hard and from another seed. In rev-vdW-DF2 that found a state over 0.1 eV lower (3% of a mean formation energy) in 6 of them, by at most 0.8 eV. The larger ones among them had had about 50 to 65 starts on PET-MAD, where later ones have 112."], "formation_energy_eV": {"reaction": "2 CH4(g) → CHC* + 3.5 H2(g)", "rev-vdW-DF2": 2.82, "r²SCAN+rVV10": 3.03, "optB88-vdW": 2.84, "RPBE": 3.46, "range": "0.64 eV, 21% of their mean size (0.21 eV without RPBE)", "signs": "agree"}, "in_rev-vdW-DF2": {"bonded": "C to 1 Ni and 2 Si; C to 1 Ni and 1 Si", "bonds_to_the_slab_Å": {"C1–Si(s)": [1.91, 1.92], "C1–Ni(s)": [2.13], "C2–Si(s)": [1.97], "C2–Ni(s)": [2.11]}, "own_bonds_Å": {"C1–C2": 1.45, "C2–H3": 1.1}, "bader_charge_e": -2.01, "bader_charges_e": {"C1": -1.38, "C2": -0.7, "H3": 0.07}, "work_function_eV": {"clean": 5.01, "with_it": 4.82}, "d_band_centre_of_the_bonded_atoms_when_clean_eV": -1.77, "largest_move_of_a_slab_atom_Å": 0.5, "wavenumbers_cm-1": "303 344 406 506 607 715 1041 1059 3030", "poses_and_their_eV_above_it_on_the_structures_mesh": [["C to 1 Ni and 2 Si; C to 1 Ni and 1 Si", 0.0], ["C to 2 Ni and 1 Si; C to 1 Ni and 1 Si", 0.0], ["C to 2 Ni and 2 Si; C to 1 Ni and 1 Si", 0.08], ["C to 2 Ni and 2 Si; C to 1 Si", 0.19], ["C to 2 Ni and 1 Si; C to 1 Ni and 1 Si", 0.52], ["C to 2 Ni and 1 Si; C to 2 Si", 0.64]], "structure_Å": "C1 0.00 0.00 0.73; C2 0.77 1.14 1.20; H3 1.20 1.14 2.21; Si(s) 0.44 -1.79 0.23; Si(s) -1.61 0.67 -0.05; Ni(s) 1.97 -0.02 -0.07; Si(s) 0.58 2.85 0.25"}, "run_times": ["a search for a fragment's poses with the learned potential PET-MAD (83 atoms): 180 s on 16 vCPUs (Intel Xeon).", "relaxations with a learned potential, and not DFT (83 atoms): 14 s on one shared H100.", "rev-vdW-DF2 relaxation of a slab, 7 runs (80 to 83 atoms): 40 to 206 s each on 16 vCPUs (AMD EPYC, Intel Xeon).", "rev-vdW-DF2 single point on a slab, with a search for lower electronic states, 4 runs (80 to 83 atoms): 25 to 674 s each on 16 vCPUs (AMD EPYC, Intel Xeon).", "r²SCAN+rVV10 single point on a slab, with a search for lower electronic states, 2 runs (80 to 83 atoms): 243 to 375 s each on 16 vCPUs (Intel Xeon).", "optB88-vdW single point on a slab, with a search for lower electronic states, 2 runs (80 to 83 atoms): 48 to 63 s each on 16 vCPUs (AMD EPYC, Intel Xeon).", "RPBE single point on a slab, with a search for lower electronic states, 2 runs (80 to 83 atoms): 28 to 45 s each on 16 vCPUs (AMD EPYC).", "rev-vdW-DF2 force constants of an adsorbate by finite differences in the DFT code (83 atoms): 287 s on 16 vCPUs (AMD EPYC)."]}